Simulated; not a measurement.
{"material": "amorphous Co₉₀B₁₀", "nominal_atomic_percent": {"B": 10.0, "Co": 90.0}, "how_its_cells_were_made": "The learned potential PET-OMat-S 1.0 cooled 4 melts of about 100 atoms (starting temperature 2600 to 2700 K) at 70 to 76 K/ps, with its pressure corrected to DFT's, to 45% of their starting temperature, and then to 300 K in a few ps. VASP, in r²SCAN at one k-point, with collinear spin from a ferromagnetic start, then relaxed each glass's atoms and volume at 0 K. So fast a quench leaves more disorder than a real glass has, and the composition may really crystallise or unmix.", "cell": "Number 1 of 4. One cell's values scatter about the glass's.", "atoms_in_the_cell": {"B": 10, "Co": 90}, "structure": {"method": "A learned potential's quench, relaxed in r²SCAN by VASP.", "cubic_cell_side_angstrom": 10.126, "positions_angstrom": {"B": [[4.25, 8.8, 2.24], [2.31, 6.05, 4.31], [1.25, 2.17, 7.99], [9.43, 1.32, 0.03], [9.62, 7.28, 6.84], [4.39, 0.86, 9.73], [0.92, 8.7, 1.29], [2.15, 0.19, 6.94], [6.08, 6.08, 0.2], [4.23, 8.38, 5.25]], "Co": [[9.55, 1.04, 4.1], [3.91, 0.94, 5.99], [8.01, 3.55, 2.07], [1.18, 6.02, 7.63], [4.26, 0.55, 1.54], [9.79, 9.05, 2.97], [5.24, 7.0, 8.73], [7.29, 6.12, 2.17], [7.82, 9.53, 4.19], [4.09, 9.91, 3.95], [8.89, 6.94, 3.73], [9.45, 7.21, 1.12], [4.53, 1.99, 3.7], [8.97, 8.79, 7.97], [0.76, 7.02, 5.28], [5.43, 0.65, 7.9], [0.48, 0.72, 1.71], [9.22, 9.39, 0.34], [6.05, 3.99, 3.66], [2.23, 9.49, 2.62], [2.93, 7.7, 1.03], [9.08, 5.49, 6.03], [6.31, 9.97, 0.42], [9.35, 2.1, 8.17], [5.45, 7.1, 6.29], [2.12, 4.78, 5.86], [5.86, 7.93, 3.77], [6.85, 6.01, 4.64], [7.95, 0.47, 6.43], [8.48, 2.83, 5.95], [5.87, 9.58, 5.68], [7.39, 6.43, 7.68], [1.21, 2.11, 10.0], [0.11, 2.84, 2.58], [0.95, 8.14, 9.49], [0.41, 3.1, 4.95], [8.03, 2.81, 10.05], [6.39, 4.44, 6.3], [1.23, 8.5, 7.23], [7.49, 7.67, 9.83], [3.76, 2.83, 0.12], [8.02, 5.26, 0.08], [6.54, 8.77, 7.89], [9.81, 5.08, 1.78], [3.86, 8.98, 7.24], [2.46, 3.58, 3.83], [6.08, 2.13, 1.89], [1.79, 3.91, 1.17], [7.4, 1.91, 3.92], [0.34, 0.95, 6.33], [3.36, 7.6, 3.61], [2.98, 1.16, 8.39], [4.36, 5.64, 4.67], [6.11, 0.05, 2.87], [2.5, 1.86, 2.05], [4.09, 3.76, 2.2], [5.89, 2.18, 9.71], [4.97, 6.02, 2.41], [2.68, 5.6, 2.35], [8.32, 4.33, 8.01], [4.07, 5.32, 7.37], [5.96, 4.58, 8.77], [3.91, 5.42, 0.1], [0.03, 4.17, 9.59], [5.51, 7.81, 1.06], [4.27, 9.04, 9.52], [9.75, 9.05, 5.42], [2.42, 3.97, 8.6], [7.76, 7.87, 5.86], [5.99, 4.24, 0.98], [7.63, 8.54, 2.01], [2.15, 9.23, 5.19], [7.83, 0.5, 9.0], [2.96, 7.05, 6.12], [9.44, 6.5, 8.85], [0.53, 5.12, 3.91], [0.59, 0.22, 8.69], [1.09, 7.22, 2.78], [1.87, 1.26, 4.23], [2.3, 10.05, 0.25], [2.95, 7.12, 8.64], [8.44, 4.34, 4.11], [8.24, 1.0, 1.79], [0.38, 3.83, 7.16], [2.31, 2.51, 6.35], [4.27, 3.52, 5.44], [1.44, 5.97, 0.13], [4.54, 2.94, 7.7], [7.01, 2.46, 7.75], [6.03, 2.0, 5.73]]}}, "density": {"method": "The volume that VASP's r²SCAN gave after the learned potential's quench.", "known_error": "Against 31 measured amorphous metals it was 3% high on average, and its root-mean-square error in a change was 9%.", "g_per_cm3": 8.65}}